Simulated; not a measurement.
{"property": "core-level binding energies and their shifts (XPS)", "surface": "hydroxylated α-Al₂O₃(0001), with 15.3 bridging OH per nm²", "species": "What this step leaves on the surface.", "step": "First ligand exchange, on hydroxylated α-Al₂O₃(0001), with 15.3 bridging OH per nm²: VO(OiPr)₃ binds at O–H and loses OiPr as iPrOH", "equation": "O–H* + VO(OiPr)₃ → O–VO(OiPr)₂* + iPrOH", "notation": "A star marks what is bound to the surface. OiPr is isopropoxo.", "molecules": ["VO(OiPr)₃, triisopropoxooxovanadium", "iPrOH, isopropanol"], "structure_from": "r²SCAN+rVV10 in our DFT code relaxed it, after a search with a learned potential. In that functional the step's energy is -0.74 eV, where a negative one is downhill. That doesn't show that the step occurs, and the product may have lower forms.", "series": ["Core levels after a step on several surfaces: VO(OiPr)₃ binds at X–H and loses OiPr as iPrOH, changing the surface", "Core levels after a step on hydroxylated α-Al₂O₃(0001), with 15.3 bridging OH per nm²: VOL₃ binds at O–H and loses L as HL, changing the ligand L"], "slab": "The slab was cut from the bulk crystal, with 4 Al–O₃–Al layers, of which the lowest is held. Each outer Al was replaced by three H. Its back is bare and relaxed. Here its cell has 49 Al, 87 O, 34 H, V and 6 C in all, on 1.37 nm², which makes 0.73 of the added species per nm².", "definition": "A binding energy is the energy that takes one electron out of that atom's core shell, with the other electrons relaxed and the nuclei held, as in the main line of an X-ray photoelectron spectrum (XPS). It counts from the clean face's vacuum level, with the substrate's own lines held where they are on the clean face, as spectra are aligned in practice. A measured spectrum counts from the sample's Fermi level, and so lies several eV lower, so it's the distances between the lines here, the substrate's included, that compare with one. A shift is this line less the other, so that a positive one is a higher binding energy. Its initial-state part is the change in the depth of the shell's Kohn–Sham level without a hole, and its final-state part is the rest, which is negative where the hole is better screened. Satellites, multiplets and vibrations are left out.", "method": "Plane-wave PAW DFT in VASP 6.6.1, in r²SCAN, HSE06 and PBEsol, all on that one structure, with a cutoff of 450 eV, real-space projectors, Gaussian smearing of 0.05 eV, the Γ point, and the Coulomb kernel cut off across the vacuum. The PAW files are Al_GW, O, H, V_sv and C. Each energy is the difference of two self-consistent total energies, with and without the hole (ΔSCF). The hole is spherical and has no spin, and the rest of the core is frozen. The runs have no spin. The electron leaves the slab. Our own classical correction turns the thin slab, with a hole in every cell, into a thick solid with one hole. It treats the hole as a charge in a layered dielectric (after Komsa and Pasquarello, Phys. Rev. Lett. 110, 095505, 2013), whose permittivity is the slab's own answer to a field in r²SCAN. With a hole the bands' fillings are held, with few or no empty bands, so VASP's warnings of too few bands and of their order are expected. The energy is minimised until a step gains under 3 meV, or for at most 16 steps (twice, if those still gain over 30), in PBEsol from the ground state's orbitals, and then in each other functional from the last one's. That aims at the state which grows out of the ground state, though where the hole pulls an empty level down, electrons can drift into it. Charges are Bader's, from critic2, and count the hole's own. They're only a rough guide to a shift, since a hole makes its atom's basin swell, and the border between two atoms of one element moves easily. So a species' gain of Bader electrons overstates what the hole draws from the slab, most of all where its atom is bonded to the surface. A bond here is a distance within about 0.4 Å of the sum of two covalent radii.", "scale": "The calculation gives only differences, so each functional is made to match one measured line of each element, which no shift depends on: V 2p3/2 at 512.1 eV from the Fermi level in vanadium (as given by the X-Ray Data Booklet), with HSE06 made to match r²SCAN on VOCl3 gas instead; O 1s at 539.9 eV in H2O gas (as given by Ozaki et al., 2016); C 1s at 290.84 eV in CH4 gas (as given by Wang and Chong, 2025); Al 2p3/2 at 72.7 eV from the Fermi level in aluminium (as given by Preobrajenski et al., 2021), with HSE06 made to match r²SCAN on AlCl3 gas instead. ", "known_errors": "Our lab check was on OH, water and small molecules on oxides, half of them on TiO₂. r²SCAN missed 14 measured shifts between two lines of one element in one sample by 0.30 eV on average, or 11% of their mean size (HSE06 by 0.31 eV and PBEsol by 0.29 eV), and by 1.1 at most, and had the right sign in 14 of the 14 of 0.2 eV or more. It missed 4 distances between lines of unlike elements by 0.34 eV on average, or 0.16% (HSE06 by 0.26 eV and PBEsol by 0.53 eV), and by 0.5 at most. That met our own marks. It had no case like this one, with such a species on this sort of substrate, so these values' errors may be larger. A transition metal's own line in a compound is less sure: r²SCAN missed 6 measured shifts of Ti, Cr, Fe and Co between gases by 0.45 eV on average, or 18% (HSE06 by 0.30 eV). The scale of V and Al is set in a metallic crystal, and carries over to other materials less well. On such scales r²SCAN's binding energies of gases were off from measurements by -0.1 to +0.1 eV for Sn, -1.2 to -0.3 eV for Ti, -1.1 to -0.3 eV for Cr, +0.3 to +0.4 eV for Fe and +0.2 to +0.9 eV for Co (at most 0.3%), and no other element was tested. A distance between such a line and another element's has that error too, and shifts between like compounds should be surer. On the molecules by which we chose the PAW files, r²SCAN's shifts differed on average from those of all-electron PySCF, whose whole core relaxes, by 0.21 eV for V (5%; 2 molecules; 0.01 eV in the final-state part alone), 0.03 eV for O (2%; 8 molecules; 0.05 eV in the final-state part alone), 0.05 eV for C (1%; 10 molecules; 0.03 eV in the final-state part alone) and 0.15 eV for Al (6%; 6 molecules; 0.09 eV in the final-state part alone). In tests on a few insulators and semiconductors, a line moved by 0.03 eV on average and 0.16 at most with the holes twice as far apart, at the same coverage (21 holes, in PBEsol); by 0.03 eV on average and 0.10 at most with a thicker slab (9 holes, in PBEsol); by 0.01 eV on average and 0.08 at most with a finer k-mesh (15 holes, in PBEsol); by 0.03 eV on average and 0.13 at most with a cutoff of 600 eV and exact projectors (9 holes, in r²SCAN). Between our thin slabs of one compound, the distance of the substrate's own lines from each other varies by up to about 0.4 eV (0.7 in SrTiO₃). No shift of a surface species from a free molecule was checked against measurements, and such a one also has the error of the face's vacuum level. The lines are for this coverage, and include the field of the species in the other cells. In three PBEsol tests outside metals, a quarter of the coverage moved a line by 0.14 to 0.37 eV, or 14 to 27% of the species' change to the vacuum level. A line also depends on its structure: bonds 0.02 Å shorter moved one molecule's Hf 4f by 0.22 eV.", "substrate": {"about": "Its own lines are of a hole on one atom near the clean slab's middle, which is only 4 Å under its outermost atoms, moved by their initial-state shifts to the mean of that element's atoms there.", "binding_energy_eV": {"Al 2p3/2": {"r²SCAN": 77.52, "HSE06": 77.42, "PBEsol": 77.28}, "O 1s": {"r²SCAN": 534.24, "HSE06": 534.16, "PBEsol": 534.34}}, "standard_deviation_of_those_atoms'_levels_in_r²SCAN_eV": {"Al": 0.13, "O": 0.04}, "electronic_permittivity_in_the_slab's_middle_in_r²SCAN": 3.2, "change_of_the_vacuum_level_from_the_clean_face's_in_r²SCAN_eV": -0.11}, "lines": [{"line": "V 2p3/2", "atom": "V1", "which_is": "V in C6H14O3V, bonded to 3 O, and to O of the surface", "atoms_like_it_with_itself": 1, "bond_lengths_ang": {"O": [1.6, 1.78, 1.79], "surface O": [1.74]}, "height_over_the_clean_face's_outermost_heavy_atom_ang": 1.8, "rerun": "So r²SCAN and HSE06 were run again from r²SCAN's own ground state, which stops sooner, with less of that transfer, and those are the values here. Where a transfer is real, the first value may be the better one. PBEsol's correction for the images takes the new dipole too. At first r²SCAN gave 521.03 eV.", "doubt": "Its energy was slow to settle, probably as electrons drifted into a level that the hole pulls down. So every functional's value may include some or all of that transfer, and a measured line may be split, or lie higher. ", "binding_energy_eV": {"r²SCAN": 521.23, "HSE06": 521.48, "PBEsol": 520.71}, "shifts": [{"from": "free VO(OiPr)3's V bonded to 4 O", "eV": {"r²SCAN": -1.1, "HSE06": -1.03, "PBEsol": -1.16}, "initial-state_part_in_r²SCAN_eV": -0.03, "final-state_part_in_r²SCAN_eV": -1.07}], "in_r²SCAN": {"bader_charge_without_and_with_the_hole_e": [2.2, 1.88], "species'_gain_of_bader_electrons_with_the_hole": 0.53, "correction_for_the_hole's_images_already_included_eV": 2.43}}, {"line": "O 1s", "atom": "O2", "which_is": "O in C6H14O3V, bonded to C and V", "atoms_like_it_with_itself": 2, "bond_lengths_ang": {"C": [1.43], "V": [1.79]}, "hydrogen_bonds": ["accepted from O, 1.89 Å from the H"], "height_over_the_clean_face's_outermost_heavy_atom_ang": 2.4, "binding_energy_eV": {"r²SCAN": 536.0, "HSE06": 536.01, "PBEsol": 536.08}, "shifts": [{"from": "the substrate's own line", "eV": {"r²SCAN": 1.76, "HSE06": 1.85, "PBEsol": 1.74}, "initial-state_part_in_r²SCAN_eV": 2.19, "final-state_part_in_r²SCAN_eV": -0.43}, {"from": "free VO(OiPr)3's O bonded to C and V", "eV": {"r²SCAN": -0.82, "HSE06": -0.84, "PBEsol": -0.85}, "initial-state_part_in_r²SCAN_eV": -0.04, "final-state_part_in_r²SCAN_eV": -0.78}], "in_r²SCAN": {"bader_charge_without_and_with_the_hole_e": [-1.09, -0.68], "species'_gain_of_bader_electrons_with_the_hole": 0.22, "correction_for_the_hole's_images_already_included_eV": 2.55}}, {"line": "C 1s", "atom": "C3", "which_is": "C in C6H14O3V, bonded to H, O and 2 C", "atoms_like_it_with_itself": 2, "bond_lengths_ang": {"H": [1.1], "O": [1.43], "C": [1.52, 1.52]}, "height_over_the_clean_face's_outermost_heavy_atom_ang": 3.5, "binding_energy_eV": {"r²SCAN": 291.21, "HSE06": 291.28, "PBEsol": 291.21}, "shifts": [{"from": "free VO(OiPr)3's C bonded to H, O and 2 C", "eV": {"r²SCAN": -0.74, "HSE06": -0.75, "PBEsol": -0.78}, "initial-state_part_in_r²SCAN_eV": -0.03, "final-state_part_in_r²SCAN_eV": -0.71}], "in_r²SCAN": {"bader_charge_without_and_with_the_hole_e": [0.53, -0.54], "species'_gain_of_bader_electrons_with_the_hole": 0.15, "correction_for_the_hole's_images_already_included_eV": 2.67}}, {"line": "O 1s", "atom": "O4", "which_is": "O in C6H14O3V, bonded to V", "atoms_like_it_with_itself": 1, "bond_lengths_ang": {"V": [1.6]}, "hydrogen_bonds": ["accepted from O, 1.94 Å from the H"], "height_over_the_clean_face's_outermost_heavy_atom_ang": 2.5, "doubt": "Its energy was slow to settle, probably as electrons drifted into a level that the hole pulls down. So every functional's value may include some or all of that transfer, and a measured line may be split, or lie higher. ", "binding_energy_eV": {"r²SCAN": 535.23, "HSE06": 535.37, "PBEsol": 535.32}, "shifts": [{"from": "the substrate's own line", "eV": {"r²SCAN": 0.99, "HSE06": 1.22, "PBEsol": 0.98}, "initial-state_part_in_r²SCAN_eV": 2.0, "final-state_part_in_r²SCAN_eV": -1.01}, {"from": "free VO(OiPr)3's O bonded to V", "eV": {"r²SCAN": -1.19, "HSE06": -1.16, "PBEsol": -1.24}, "initial-state_part_in_r²SCAN_eV": -0.22, "final-state_part_in_r²SCAN_eV": -0.97}], "in_r²SCAN": {"bader_charge_without_and_with_the_hole_e": [-0.82, -0.54], "species'_gain_of_bader_electrons_with_the_hole": 0.33, "correction_for_the_hole's_images_already_included_eV": 2.48}}, {"line": "C 1s", "atom": "C5", "which_is": "C in C6H14O3V, bonded to 3 H and C", "atoms_like_it_with_itself": 4, "bond_lengths_ang": {"H": [1.09, 1.09, 1.09], "C": [1.52]}, "height_over_the_clean_face's_outermost_heavy_atom_ang": 4.9, "binding_energy_eV": {"r²SCAN": 289.71, "HSE06": 289.74, "PBEsol": 289.7}, "shifts": [{"from": "free VO(OiPr)3's C bonded to 3 H and C", "eV": {"r²SCAN": -0.6, "HSE06": -0.6, "PBEsol": -0.63}, "initial-state_part_in_r²SCAN_eV": 0.03, "final-state_part_in_r²SCAN_eV": -0.63}], "in_r²SCAN": {"bader_charge_without_and_with_the_hole_e": [0.04, -1.1], "species'_gain_of_bader_electrons_with_the_hole": 0.15, "range_of_the_like_atoms'_initial-state_shifts_from_this_one_eV": [-0.24, 0.03], "correction_for_the_hole's_images_already_included_eV": 2.81}}, {"line": "O 1s", "atom": "O6", "which_is": "surface O bonded to 2 Al, and to V of the species", "atoms_like_it_with_itself": 1, "bond_lengths_ang": {"Al": [1.87, 2.07], "species V": [1.74]}, "hydrogen_bonds": ["accepted from O, 2.25 Å from the H"], "height_over_the_clean_face's_outermost_heavy_atom_ang": 0.1, "binding_energy_eV": {"r²SCAN": 534.81, "HSE06": 534.8, "PBEsol": 534.91}, "shifts": [{"from": "the substrate's own line", "eV": {"r²SCAN": 0.57, "HSE06": 0.64, "PBEsol": 0.57}, "initial-state_part_in_r²SCAN_eV": 1.25, "final-state_part_in_r²SCAN_eV": -0.68}], "in_r²SCAN": {"bader_charge_without_and_with_the_hole_e": [-1.26, -0.8], "correction_for_the_hole's_images_already_included_eV": 2.41}}], "agreement_of_the_functionals": {"shifts_whose_sign_they_agree_on": 8, "shifts_whose_sign_they_disagree_on": 0, "their_mean_span": "0.09 eV, or 9% of the shifts' mean size"}, "clean_face's_top_atoms'_binding_energies_in_r²SCAN_eV": ["O bonded to H and 2 Al, 0.0 Å deep: 535.89", "O bonded to 4 Al, 2.2 Å deep: 534.48"], "structure": {"about": "In Å, with z along the outward normal. The atoms with lines are numbered, and the rest of the species and the slab's nearest atoms follow.", "cell_ang": [[12.576, 0.0, 0.0], [-6.288, 10.891, 0.0], [0.0, 0.0, 23.0]], "atoms": ["V1 0.00 0.00 0.00", "O2 -1.04 1.33 0.60", "C3 2.38 -0.41 1.69", "O4 -0.59 -1.34 0.64", "C5 1.66 -0.25 3.01", "O6 -0.02 -0.15 -1.73", "C 2.63 -1.86 1.33", "O 1.64 0.24 0.65", "H 1.46 0.81 3.22", "H 0.71 -0.79 2.99", "H 2.27 -0.65 3.83", "H 3.34 0.13 1.72", "H 3.11 -1.92 0.35", "H 3.28 -2.32 2.08", "H 1.69 -2.41 1.28", "C -3.32 1.14 1.31", "C -1.88 1.33 1.75", "C -1.67 2.64 2.49", "H -3.98 1.07 2.18", "H -3.41 0.22 0.73", "H -3.64 2.00 0.71", "H -1.59 0.49 2.40", "H -2.28 2.68 3.39", "H -0.62 2.76 2.77", "H -1.95 3.48 1.85", "Al 1.08 0.94 -2.78", "H -1.71 2.09 -1.00", "H -0.84 -2.38 -0.98", "H 2.70 0.58 -1.01", "H -4.22 1.08 -1.04", "Al 0.17 -1.71 -3.08", "H -2.26 0.03 -1.89", "H 4.88 -2.07 -1.06", "H 2.28 -1.57 -1.85", "H 3.65 -3.94 -1.00", "O 4.43 -1.77 -1.85", "O 1.54 -2.21 -1.87", "O 1.32 -0.53 -4.00", "O -1.00 -2.62 -1.90", "O 0.65 2.43 -1.84", "O 2.62 0.45 -1.96", "O -0.32 1.39 -4.00", "O -2.96 -0.64 -1.86", "O -1.91 2.00 -1.94", "H -5.33 -0.84 -1.01", "O -4.59 1.36 -1.89", "O -1.41 -1.22 -3.99", "H -0.63 4.15 -1.02", "O 3.49 -4.21 -1.90"]}, "run_times": ["the ground state of a slab in VASP, in PBEsol and then r²SCAN and then HSE06, with its answer to a field (177 atoms): 2,366 s on 16 vCPUs (AMD EPYC).", "a core hole of a slab in VASP, in PBEsol and then r²SCAN and then HSE06, 6 runs (177 atoms): 1,242 to 3,838 s each on 16 vCPUs (AMD EPYC, Intel Xeon).", "a core hole of a slab in VASP, in r²SCAN and then HSE06 (177 atoms): 2,012 s on 16 vCPUs (AMD EPYC)."]}